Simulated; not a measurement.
{"formula": "CaPd3Sn2", "space_group": "C2/m", "property": "orbital make-up of the electronic states", "method": {"name": "r²SCAN, with Löwdin's projections of the states", "program": "our DFT code", "known_error": "In our tests on 61 crystals, our DFT code and VASP agreed within 0.05 eV on a centre and 1 point on a share nine times in ten, but another choice of orbitals often changes a share by 10 to 60% of itself, and typically moves a centre by 0.1 eV, or by 0.3 for an early metal's d and 0.7 for a metal's p."}, "notes": ["Our DFT code projects the states on free atoms' orbitals, made orthogonal by Löwdin's method, and our own script averages over energy, so counts and shares are approximate.", "A shell's centre is the mean energy of the middle 80% of its filled states, over all its element's atoms, and its marks are the means around their 10% and 90% points. Its count includes its share of the bonds, so a formally empty shell has one too.", "Energies are from the Fermi level, and states are counted down to −12 eV, or −17 for Sn 5s and Sn 5p. A shell may have gaps between its marks, so its centre is a mean and needn't be a level. Weight in a distant band can pull a mark far out, and the centre too.", "Densities of states are of both spins, and are converged to about 5%, except beside narrow peaks and in dips. Those at the Fermi level are averaged over about 0.1 eV, so beside a steep edge they take in its tail.", "The rest of the states lies in shells that aren't named, such as most elements' outer s, or in no orbital, as between the atoms. Most metals' empty p shells aren't projected on, so their neighbours' counts and shares take in part of that weight.", "The empty d shell of Ca is projected on for the shares, and not for the counts.", "The d shell of Ca is wide enough to take in part of the neighbours' states, so its weight at the Fermi level can be too high.", "These states are calculated without spin–orbit coupling, which would split Sn 5p."], "caution": "The crystal's structure or ground state is in some doubt; see the notes after the results.", "values": {"filled_shells": {"Pd 4d": {"electrons_per_atom": 9.4, "centre_eV": -3.12, "lower_mark_eV": -4.6, "upper_mark_eV": -1.8}, "Sn 5s": {"electrons_per_atom": 1.5, "centre_eV": -7.66, "lower_mark_eV": -9.2, "upper_mark_eV": -2.1}, "Sn 5p": {"electrons_per_atom": 2.9, "centre_eV": -2.95, "lower_mark_eV": -5.1, "upper_mark_eV": -0.4}}, "states_at_the_fermi_level_per_eV_per_atom": 0.46, "mean_states_per_eV_per_atom_in_ranges_from_the_fermi_level": {"−1.5 to 0 eV": 0.48, "−0.3 to 0 eV": 0.49, "0 to 0.3 eV": 0.41, "0 to 1.5 eV": 0.37}, "shares_at_the_fermi_level_percent": {"Sn 5p": 45, "Pd 4d": 29, "Ca 3d": 12, "Sn 5s": 4, "the rest": 10}, "states_at_the_fermi_level_per_eV_per_atom_of_its_element": {"Ca 3d": 0.34, "Pd 4d": 0.26, "Sn 5s": 0.055, "Sn 5p": 0.63}}, "structure": {"cell": {"a": 17.726, "b": 4.237, "c": 10.22, "beta": 106.05}, "sites": [["Ca", "2a", 0, 0, 0], ["Ca", "4i", 0.1666, 0, 0.7122], ["Pd", "2d", 0, 0.5, 0.5], ["Pd", "4i", 0.0426, 0, 0.3279], ["Pd", "4i", 0.2144, 0, 0.3971], ["Pd", "4i", 0.3178, 0, 0.0367], ["Pd", "4i", 0.3897, 0, 0.8113], ["Sn", "4i", 0.191, 0, 0.1282], ["Sn", "4i", 0.3615, 0, 0.5426], ["Sn", "4i", 0.457, 0, 0.2202]], "relaxed_in": "r²SCAN", "starting_structure": "a calculated one from the Alexandria database"}, "ground_state": {"method": "r²SCAN", "program": "our DFT code", "energy_above_hull_meV_per_atom": 36, "magnetic_order": "none"}, "notes_on_the_results": {"notes": ["Within 1.5 eV of the Fermi level the density of states, per eV and atom and averaged over about 0.1 eV, is highest (0.59) at the lower end of that range. Within 1.5 eV of the Fermi level it is lowest (0.28) at the upper end of that range.", "The remaining notes are on the crystal's structure and ground state.", "The crystal lies 36 meV per atom above another structure of this formula, one built by analogy with a form of CePd₃Sn₂, in space group Pnma."]}, "run_times": {"this_property": ["Our DFT code, r²SCAN single point with density of states, 2 runs (18 atoms, 324 k-points, 1,792-point k-mesh for the density of states): 5.4 to 6.6 min each on 16 vCPUs (Intel Xeon).", "Of these, the runs added for the analysis of the shells (methods run: r²SCAN) used 1.8 vCPU-hours.", "Of these, the runs added for the analysis of the Fermi level (methods run: r²SCAN) used 87 vCPU-minutes.", "A calculation may also rest on runs that weren't added for it."]}}